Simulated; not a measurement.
{"formula": "Ni2AgGa2", "space_group": "P4/mbm", "property": "relaxed structure and formation energy", "method": {"name": "r²SCAN", "program": "dft", "known_error": "On alloys and other crystals with few anions or none in our tests, it missed measured formation enthalpies by 0.05 eV per atom and volumes by 1.5% on average. Its competing phases and elements may have used any of our builds. Put on one zero, their energies agreed within 0.13 meV per atom in nine of ten, but about one magnetic run in fifty ended in another state."}, "notes": ["A learned potential took the relaxation's first steps, and DFT finished it. No distortion of lower symmetry was looked for, except any that an order of spins or orbitals brings, so the crystal may be unstable against one.", "The hull is built from a list of measured and predicted phases of these elements, in the same method. Most of those were relaxed by a learned potential and then loosely by DFT, which in a few left the potential's cell as it was.", "In our tests the cohesive energies of 22 transition metals missed by 0.4 eV per atom on average, and a compound carries its elements' errors in proportion.", "The states at the Fermi level are averaged over about 0.1 eV.", "The formation energy is relative to ferromagnetic fcc Ni, fcc Ag and α-Ga.", "Our list of phases has no other structure of this formula, so none was compared."], "values": {"formation_energy_eV_per_atom": -0.232, "energy_above_hull_meV_per_atom": 89, "cohesive_energy_eV_per_atom": 3.8, "band_gap_eV": 0.0, "states_at_fermi_level_per_eV_per_atom": 0.44, "unenhanced_sommerfeld_coefficient_mJ_per_K2_per_mol_of_atoms": 1.03, "density_g_per_cm3": 9.11, "volume_Å3_per_atom": 13.3, "magnetic_order": "none", "dimensions_of_bonding": 3, "is_polar": false, "nearest_neighbours_Å": {"Ni–Ga": 2.45, "Ag–Ga": 2.67}, "neighbours": {"Ni": "6 Ga (2 at 2.45 and 4 at 2.46 Å), 3 Ni (2 at 2.74 and 1 at 2.92 Å) and 4 Ag at 2.99 Å", "Ag": "4 Ga at 2.67 Å, 2 Ag at 2.74 Å and 8 Ni at 2.99 Å", "Ga": "6 Ni (2 at 2.45 and 4 at 2.46 Å), 2 Ag at 2.67 Å and 2 Ga at 2.74 Å"}, "lowest_mixture_of_other_formulas": [{"formula": "NiGa", "space_group": "P6/mmm", "share_of_atoms": 0.8, "formation_energy_eV_per_atom": -0.402, "structure_is_by_analogy": true}, {"formula": "Ag", "share_of_atoms": 0.2}], "energy_above_that_mixture_meV_per_atom": 89}, "structure": {"cell": {"a": 6.969, "c": 2.739}, "sites": [["Ni", "4g", 0.1483, 0.6483, 0], ["Ag", "2b", 0, 0, 0.5], ["Ga", "4h", 0.3545, 0.8545, 0.5]], "relaxed_in": "r²SCAN", "before_relaxation": {"source": "a calculated one from the Alexandria database", "space_group": "P4/mbm", "cell": {"a": 7.066, "c": 2.772}, "sites": [["Ni", "4g", 0.1463, 0.6463, 0], ["Ag", "2b", 0, 0, 0.5], ["Ga", "4h", 0.3524, 0.8524, 0.5]]}}, "notes_on_the_results": {"notes": ["The NiGa in the mixture lies 41 meV per atom below a measured form, which is in space group Pm-3m (COD 1523760).", "No lower state came from starting with parallel or opposed spins."]}, "run_times": {"relaxation_and_ground_state": ["The learned potential PET-OMat, first guess at the structure, which DFT may not use (10 atoms): 9 s on 4 vCPUs (AMD EPYC).", "r²SCAN single point, 12 runs: from 7 s (10 atoms, 72 k-points, spin-polarised) to 35 s (20 atoms, 128 k-points, spin-polarised, light settings) on 4 vCPUs (Intel Xeon), summing to 3.6 min.", "r²SCAN single point (20 atoms, 160 k-points, spin-polarised, light settings): 16 s on 16 vCPUs (AMD EPYC).", "r²SCAN relaxation (10 atoms, 288 k-points, 5 steps): 12 s on 4 vCPUs (Intel Xeon).", "r²SCAN relaxation (10 atoms, 648 k-points, 4 steps): 13 s on 16 vCPUs (Intel Xeon).", "r²SCAN single point with band energies (10 atoms, 350 k-points, bands at 165 k-points): 9 s on 16 vCPUs (AMD EPYC).", "Together these used 26 vCPU-minutes."]}}